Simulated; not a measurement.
{"formula": "LaNi2RuB", "space_group": "P4/mmm", "property": "orbital make-up of the electronic states", "method": {"name": "r²SCAN, with Löwdin's projections of the states", "program": "our DFT code", "known_error": "In our tests on 61 crystals, our DFT code and VASP agreed within 0.05 eV on a centre and 1 point on a share nine times in ten, but another choice of orbitals often changes a share by 10 to 60% of itself, and typically moves a centre by 0.1 eV, or by 0.3 for an early metal's d and 0.7 for a metal's p."}, "notes": ["Our DFT code projects the states on free atoms' orbitals, made orthogonal by Löwdin's method, and our own script averages over energy, so counts and shares are approximate.", "A shell's centre is the mean energy of the middle 80% of its filled states, over all its element's atoms, and its marks are the means around their 10% and 90% points. Its count includes its share of the bonds, so a formally empty shell has one too.", "Energies are from the Fermi level, and states are counted down to −12 eV, or −17 for La 5d and B 2p. A shell may have gaps between its marks, so its centre is a mean and needn't be a level. Weight in a distant band can pull a mark far out, and the centre too.", "Densities of states are of both spins, and are converged to about 5%, except beside narrow peaks and in dips. Those at the Fermi level are averaged over about 0.1 eV, so beside a steep edge they take in its tail.", "The rest of the states lies in shells that aren't named, such as most elements' outer s, or in no orbital, as between the atoms. Most metals' empty p shells aren't projected on, so their neighbours' counts and shares take in part of that weight.", "The d shell of La is wide enough to take in part of the neighbours' states, so its weight in the filled states and at the Fermi level can be too high.", "The f shell of La is empty in the free atom, so its count is mixed in from other states, and its weight in the filled states and at the Fermi level depends much on the projection."], "structure": {"cell": {"a": 4.096, "c": 4.208}, "sites": [["La", "1a", 0, 0, 0], ["Ni", "2e", 0, 0.5, 0.5], ["Ru", "1c", 0.5, 0.5, 0], ["B", "1d", 0.5, 0.5, 0.5]], "relaxed_in": "r²SCAN", "starting_structure": "a calculated one from the Alexandria database"}, "values": {"filled_shells": {"La 5d": {"electrons_per_atom": 2.3, "centre_eV": -2.95, "lower_mark_eV": -5.9, "upper_mark_eV": -1.3}, "La 4f": {"electrons_per_atom": 0.3, "centre_eV": -2.01, "lower_mark_eV": -4.0, "upper_mark_eV": -0.9}, "Ni 3d": {"electrons_per_atom": 8.8, "centre_eV": -2.12, "lower_mark_eV": -3.7, "upper_mark_eV": -1.1}, "Ru 4d": {"electrons_per_atom": 7.4, "centre_eV": -2.42, "lower_mark_eV": -5.1, "upper_mark_eV": -0.9}, "B 2p": {"electrons_per_atom": 2.7, "centre_eV": -4.29, "lower_mark_eV": -5.7, "upper_mark_eV": -1.7}}, "states_at_the_fermi_level_per_eV_per_atom": 0.26, "mean_states_per_eV_per_atom_in_ranges_from_the_fermi_level": {"−1.5 to 0 eV": 0.9, "−0.3 to 0 eV": 0.17, "0 to 0.3 eV": 0.3, "0 to 1.5 eV": 0.49}, "shares_at_the_fermi_level_percent": {"Ni 3d": 41, "Ru 4d": 20, "B 2p": 16, "La 5d": 5, "La 4f": 1, "the rest": 17}, "states_at_the_fermi_level_per_eV_per_atom_of_its_element": {"La 5d": 0.063, "La 4f": 0.019, "Ni 3d": 0.27, "Ru 4d": 0.26, "B 2p": 0.21}}, "ground_state": {"method": "r²SCAN", "program": "our DFT code", "energy_above_hull_meV_per_atom": 114, "magnetic_order": "none"}, "notes_on_the_results": {"notes": ["Within 1.5 eV of the Fermi level the density of states, per eV and atom and averaged over about 0.1 eV, is highest (2.41) at the lower end of that range. Within 1.5 eV of the Fermi level it is lowest (0.11) at −0.25 eV."]}, "run_times": {"this_property": ["Our DFT code, r²SCAN single point with density of states (5 atoms, 9×9×9 k-mesh, 16×16×16 k-mesh for the density of states): 45 s on 4 vCPUs (Intel Xeon)."]}}